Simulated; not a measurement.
{"formula": "Sc5Hf5Si6", "space_group": "Amm2", "property": "plasma frequency and Fermi velocity", "method": {"name": "r²SCAN", "program": "The DFT code and BoltzTraP2 26.3.1", "known_error": "In our tests on 28 metals, its plasma frequencies missed the measured ones by 13% in the median and were mostly too high, most of all in the magnets Fe and FeSn, at 1.7 and 2.6 times the measured."}, "notes": ["BoltzTraP2 interpolated the bands from 315 irreducible k-points. The sums over the Fermi surface are at 300 K, without spin–orbit coupling. The plasma frequency is Drude's, unscreened. All electrons are taken to have one mean free path λ, which isn't calculated. Correlations that make electrons heavier are left out."], "values": {"plasma_frequency_eV": 2.6, "rms_fermi_velocity_1e5_m_per_s": 2.63, "resistivity_times_mean_free_path_1e-16_ohm_m2": 20.5, "lowest_plasma_frequency_eV": 2.19, "highest_plasma_frequency_eV": 3.04, "resistivity_times_mean_free_path_along_best_axis_1e-16_ohm_m2": 15.8, "resistivity_times_mean_free_path_along_worst_axis_1e-16_ohm_m2": 26.0}, "structure": {"cell": {"a": 5.662, "b": 13.656, "c": 7.871}, "sites": [["Sc", "2a", 0, 0, 0], ["Sc", "4d", 0, 0.1225, 0.3688], ["Sc", "4e", 0.5, 0.1223, 0.1245], ["Hf", "2b", 0.5, 0, 0.4939], ["Hf", "8f", 0.2505, 0.1661, 0.7448], ["Si", "2a", 0, 0, 0.6398], ["Si", "2b", 0.5, 0, 0.8501], ["Si", "4d", 0, 0.1979, 0.0481], ["Si", "4e", 0.5, 0.1966, 0.443]], "relaxed_in": "r²SCAN", "starting_structure": "a calculated one from the Materials Project"}, "ground_state": {"method": "r²SCAN", "program": "dft", "energy_above_hull_meV_per_atom": 52, "magnetic_order": "none"}, "notes_on_the_results": {"notes": ["The plasma frequency is 3.04 eV along a, 2.49 along b and 2.19 along c, with a root mean square of 2.60. On their own k-mesh, these sums have 0.71 states per eV and atom at the Fermi level.", "The resistivity times λ is 15.8 × 10⁻¹⁶ Ω m² along a, 22.6 along b and 26.0 along c, with a harmonic mean of 20.5."]}, "run_times": {"this_property": ["r²SCAN single point with band energies, 5 runs (16 atoms, 175 k-points): from 27 s (bands at 52 k-points) to 2.0 min (bands at 320 k-points) on 16 vCPUs, summing to 6.1 min.", "BoltzTraP2, band interpolation and Boltzmann transport, 3 runs (16 atoms, 9 bands): from 3 s (52 irreducible k-points) to 3 s (315 irreducible k-points) on 4 vCPUs (AMD EPYC), summing to 9 s.", "Together these used 98 vCPU-minutes."]}}